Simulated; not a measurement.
{"formula": "CaTa4N6", "space_group": "Cmcm", "property": "electric field gradients and quadrupole couplings", "method": {"name": "r²SCAN", "program": "dft", "known_error": "In our tests on 74 crystals, 83 quadrupole couplings of various elements lay typically 10% from the measured ones, and within 25% four times in five, though small ones can be far off."}, "notes": ["The gradients are for atoms at rest. Vzz is the tensor's principal value of largest size. A coupling is the size of eQVzz/h, for the isotope's tabulated quadrupole moment Q (Stone, IAEA, INDC(NDS)-0833, 2021). A site's number counts its element's sites in the structure's order.", "Spin–orbit coupling is left out, which can move the gradients at and beside Ta. In our tests it moved some heavy elements' by next to nothing, and Bi's in Bi₂Se₃ by over half."], "caution": "Some of these results are doubtful; see the notes after them.", "values": {"sites": {"Ca": {"Vzz_1e21_V_per_m2": 2.01, "asymmetry": 0.29, "isotope": "43Ca", "quadrupole_coupling_size_MHz": 1.99, "highest_NQR_line_MHz": 0.422}, "Ta1": {"Vzz_1e21_V_per_m2": 14.0, "asymmetry": 0.32, "isotope": "181Ta", "quadrupole_coupling_size_MHz": 1073, "highest_NQR_line_MHz": 228}, "Ta2": {"Vzz_1e21_V_per_m2": -5.35, "asymmetry": 0.13, "isotope": "181Ta", "quadrupole_coupling_size_MHz": 410, "highest_NQR_line_MHz": 87.8}, "N1": {"Vzz_1e21_V_per_m2": -0.67, "asymmetry": 0.73, "Vzz_axis": "towards a neighbouring Ta", "isotope": "14N", "quadrupole_coupling_size_MHz": 0.333, "highest_NQR_line_MHz": 0.311}, "N2": {"Vzz_1e21_V_per_m2": -1.62, "asymmetry": 0.47, "Vzz_axis": "along c", "isotope": "14N", "quadrupole_coupling_size_MHz": 0.8, "highest_NQR_line_MHz": 0.694}, "N3": {"Vzz_1e21_V_per_m2": 1.24, "asymmetry": 0.43, "Vzz_axis": "at 82° to its shortest bond (to Ta)", "isotope": "14N", "quadrupole_coupling_size_MHz": 0.612, "highest_NQR_line_MHz": 0.524}, "N4": {"Vzz_1e21_V_per_m2": 0.46, "asymmetry": 0.79, "Vzz_axis": "along a", "isotope": "14N", "quadrupole_coupling_size_MHz": 0.228, "highest_NQR_line_MHz": 0.216}}}, "structure": {"cell": {"a": 3.066, "b": 10.255, "c": 15.952}, "sites": [["Ca", "4c", 0, 0.153, 0.25], ["Ta", "8f", 0, 0.1029, 0.635], ["Ta", "8f", 0, 0.3566, 0.5427], ["N", "4a", 0, 0, 0], ["N", "4c", 0, 0.8358, 0.25], ["N", "8f", 0, 0.2695, 0.0914], ["N", "8f", 0, 0.4649, 0.6528]], "relaxed_in": "r²SCAN", "starting_structure": "a calculated one from the Alexandria database"}, "ground_state": {"method": "r²SCAN", "program": "dft", "energy_above_hull_meV_per_atom": 59, "magnetic_order": "none"}, "notes_on_the_results": {"notes": ["By Löwdin's projections, N1's p orbital along the axis of Vzz holds 1.47 electrons, and the two across it 1.43 each on average; N2's p orbital along the axis of Vzz holds 1.41 electrons, and the two across it 1.38 each on average; N3's p orbital along the axis of Vzz holds 1.39 electrons, and the two across it 1.42 each on average. These counts move charge from anions to cations, so they compare only between sites with like neighbours, and to about 0.03 electron. In our tests an imbalance of under 0.2 electron followed the gradient poorly.", "At Ca, Ta1 and Ta2, a coarser mesh of k-points may change the gradient by up to a quarter, or by 0.04 × 10²¹ V/m² where it is small."]}, "run_times": {"this_property": ["r²SCAN single point with electric field gradients, 2 runs (22 atoms): 22 s (384 k-points) and 31 s (768 k-points) on 16 vCPUs (Intel Xeon).", "r²SCAN single point (22 atoms, 384 k-points): 19 s on 16 vCPUs (AMD EPYC).", "Together these used 19 vCPU-minutes."]}}